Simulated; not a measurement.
{"material": "amorphous B₄₄H₂₈Si₂₈ at 1.985 g/cm³", "family": "covalent amorphous films", "design": {"base": "B", "second": "Si", "second_percent": 28, "third": "H", "third_percent": 28, "fourth": null, "fourth_percent": 0, "packing": 92}, "nominal_atomic_percent": {"B": 44.0, "H": 28.0, "Si": 28.0}, "method": "One cell of this glass, which learned potentials quenched from the melt and DFT then relaxed. One cell's values scatter about the glass's. Springs hindered gas molecules from forming while it was hot, and where there is Si they also hinder any O from bonding to C or H. The density is an input. So fast a quench leaves far more dangling bonds than a real film has, and the composition may really crystallise or unmix. VASP then calculated the cells in r²SCAN+rVV10 at one k-point, without spin. A cell counts as relaxed if no force is over 0.15 eV/Å. A learned potential proposes how the ions follow a strain or a field, and directions in which it slides are pinned. That can leave one cell's modulus a fifth too high. The moduli are Voigt's averages, an upper bound. Neighbours are counted within 0.4 Å of the sum of their covalent radii but not across four-membered rings, and their means are over the atoms other than hydrogen. The mean bond length averages each kind of bond's median, and leaves out bonds to hydrogen. The formation energy is from the elements' crystals and molecules, whose runs had their own cutoff and k-meshes, with no correction. The electrons' responses are plain r²SCAN's. The spectrum is of independent electrons on a finer mesh, with the empty bands raised by HSE06's shift. The index is at 633 nm, from ε∞ in a finite field, with that spectrum's dispersion. A defect's absorption can pull a cell's index below √ε∞.", "check_against_measurements": {"summary": "Against measurements on deposited films, at their measured densities, this method's mean error, and its root-mean-square error in a change, were: Young's modulus 15% high and 31% (9 cases, and 4 with no value); index 31% high and 76% (10 cases, and 7 with no value); dielectric constant κ 4% low and 23% (13 cases, and 1 with no value). Over amorphous materials of all sorts, they were 1% high and 2% for 50 bond lengths, and 1% high and 13% for 53 coordination numbers. The index did no better than predicting no change. No formation energy or thermal conductivity was compared.", "properties": {"Young's modulus": {"bar": "missed, with an error in a change of 31%, against a bar of 22% and 143% for predicting no change", "least_change_taken_as_resolved": "37%"}, "dielectric constant κ": {"bar": "missed, with an error in a change of 23%, against a bar of 15% and 40% for predicting no change", "least_change_taken_as_resolved": "27%"}, "mean bond length": {"bar": "missed, with an error in a change of 2.7% among films, against a bar of 2% and 22% for predicting no change", "least_change_taken_as_resolved": "4%"}, "mean coordination number": {"bar": "missed, with an error in a change of 13% (15% among films), against a bar of 10% and 69% for predicting no change", "least_change_taken_as_resolved": "17%"}}, "failed": {"refractive index": "an error in a change of 76%, against a bar of 3.5% and 18% for predicting no change"}}, "atoms_in_the_cell": {"B": 55, "H": 35, "Si": 35}, "density_g_per_cm3": 1.985, "youngs_modulus_gpa": 100.485, "mean_coordination": 5.178, "mean_bond_length_angstrom": 1.953, "formation_energy_ev_per_atom": 0.126, "pressure_gpa": 1.161, "bulk_modulus_gpa": 73.185, "shear_modulus_gpa": 39.525, "hse06_gap_between_levels_at_gamma_ev": 0.587, "failures": ["It gave no response to a field. Its ε∞ was very uneven or far too large, as a level in the gap can make it, and is left out."], "structure_from_the_learned_potential": {"cubic_cell_side_angstrom": 11.05, "positions_angstrom": {"B": [[6.224, 5.06, 6.631], [1.13, 0.525, 4.636], [5.295, 6.671, 6.563], [0.076, 10.764, 8.542], [10.481, 0.895, 7.381], [5.739, 5.771, 5.076], [0.813, 2.325, 9.43], [10.19, 2.833, 9.472], [8.697, 5.672, 5.387], [9.351, 1.94, 8.225], [3.301, 0.936, 2.331], [10.974, 2.534, 7.913], [9.236, 1.38, 9.894], [0.79, 9.15, 3.025], [9.443, 0.216, 8.591], [6.081, 8.234, 6.518], [10.493, 6.235, 10.548], [9.052, 5.81, 7.085], [10.786, 1.635, 10.608], [0.93, 0.601, 9.767], [7.288, 6.561, 4.444], [5.806, 7.481, 4.971], [7.895, 4.572, 6.647], [1.015, 1.164, 8.108], [5.017, 10.053, 3.853], [3.396, 9.018, 5.069], [1.695, 8.571, 4.518], [0.606, 9.923, 4.547], [8.367, 7.145, 7.9], [8.815, 7.351, 6.134], [6.581, 7.272, 7.923], [3.332, 8.717, 1.399], [4.828, 9.051, 2.353], [3.876, 7.559, 2.538], [4.327, 0.619, 3.775], [1.159, 6.437, 10.548], [1.712, 1.192, 3.19], [3.874, 10.741, 5.135], [2.142, 10.307, 5.45], [6.887, 0.702, 6.498], [1.803, 9.485, 1.538], [2.805, 0.951, 4.591], [3.049, 7.67, 4.02], [7.37, 1.753, 5.385], [4.676, 10.877, 2.319], [7.217, 4.934, 5.103], [7.389, 8.192, 5.325], [3.258, 10.497, 1.312], [2.12, 8.005, 2.533], [1.76, 0.203, 1.823], [4.675, 8.239, 3.965], [7.699, 8.458, 7.055], [7.444, 5.65, 7.972], [0.536, 10.943, 3.116], [10.342, 0.022, 10.104]], "H": [[0.096, 8.447, 6.851], [10.39, 0.214, 2.717], [0.523, 1.282, 5.289], [2.944, 2.001, 5.296], [6.149, 10.162, 4.199], [9.559, 5.389, 4.634], [9.808, 7.85, 5.723], [8.714, 10.913, 4.303], [5.828, 8.881, 1.731], [10.944, 4.03, 5.27], [10.165, 10.215, 10.909], [3.564, 8.586, 6.163], [10.212, 0.603, 6.275], [1.328, 7.496, 0.045], [1.234, 0.734, 0.93], [1.325, 2.293, 2.972], [5.492, 4.198, 7.025], [10.791, 1.941, 0.759], [2.048, 1.135, 7.527], [7.433, 4.11, 4.201], [1.164, 9.31, 0.552], [5.385, 9.241, 6.739], [3.48, 10.768, 0.179], [5.586, 0.28, 1.7], [1.519, 7.046, 2.17], [3.602, 1.943, 1.76], [10.147, 5.487, 7.428], [5.147, 1.471, 4.033], [10.648, 9.732, 5.14], [8.528, 2.019, 5.16], [1.959, 10.275, 6.616], [7.724, 9.092, 4.639], [1.896, 0.129, 10.235], [0.165, 3.422, 7.167], [3.476, 8.307, 0.224]], "Si": [[3.824, 8.642, 9.657], [7.251, 4.833, 9.85], [7.803, 2.063, 2.034], [3.337, 6.326, 7.157], [3.207, 4.007, 7.689], [2.222, 5.042, 0.531], [7.882, 10.415, 7.688], [6.189, 6.028, 0.569], [4.176, 2.19, 9.11], [0.562, 4.499, 2.224], [4.684, 4.476, 3.915], [9.745, 3.377, 1.421], [9.507, 4.492, 10.397], [7.726, 2.62, 7.35], [1.887, 6.661, 5.284], [10.304, 8.192, 2.236], [7.478, 1.447, 10.818], [2.057, 7.336, 8.945], [7.731, 6.723, 2.399], [9.951, 6.072, 1.527], [2.389, 3.425, 9.85], [6.367, 2.78, 9.316], [4.438, 10.838, 8.987], [1.009, 4.629, 4.514], [8.231, 9.018, 1.825], [6.666, 10.596, 9.748], [7.901, 8.822, 10.587], [5.071, 11.0, 6.745], [4.183, 5.649, 1.819], [0.289, 8.795, 8.273], [5.95, 7.664, 9.84], [6.361, 2.731, 3.933], [2.951, 3.692, 5.356], [9.583, 7.658, 9.431], [8.646, 0.026, 2.839]]}}, "structure_relaxed_by_dft": {"cubic_cell_side_angstrom": 11.05, "positions_angstrom": {"B": [[6.217, 5.061, 6.655], [1.192, 0.53, 4.689], [5.293, 6.646, 6.568], [0.069, 10.775, 8.557], [10.479, 0.903, 7.373], [5.691, 5.717, 5.089], [0.785, 2.359, 9.428], [10.147, 2.863, 9.437], [8.664, 5.735, 5.354], [9.329, 1.934, 8.193], [3.261, 0.971, 2.403], [10.954, 2.541, 7.898], [9.195, 1.398, 9.87], [0.774, 9.185, 3.051], [9.43, 0.216, 8.58], [6.11, 8.185, 6.521], [10.496, 6.281, 10.625], [9.069, 5.796, 7.057], [10.727, 1.668, 10.583], [0.894, 0.63, 9.783], [7.213, 6.494, 4.368], [5.827, 7.436, 4.984], [7.881, 4.556, 6.651], [1.006, 1.178, 8.118], [5.097, 9.992, 3.774], [3.401, 8.973, 5.107], [1.695, 8.551, 4.5], [0.619, 9.942, 4.586], [8.398, 7.107, 7.94], [8.888, 7.343, 6.204], [6.598, 7.241, 7.922], [3.468, 9.002, 1.494], [4.968, 8.862, 2.452], [3.849, 7.567, 2.545], [4.387, 0.496, 3.685], [1.176, 6.469, 10.633], [1.641, 1.249, 3.236], [3.945, 10.652, 5.072], [2.192, 10.273, 5.428], [6.927, 0.627, 6.435], [1.74, 9.609, 1.563], [2.884, 0.901, 4.461], [3.056, 7.626, 4.054], [7.387, 1.729, 5.349], [4.559, 10.63, 2.154], [7.203, 4.921, 5.099], [7.45, 8.078, 5.312], [3.062, 10.686, 1.211], [2.114, 8.123, 2.59], [1.686, 0.369, 1.816], [4.687, 8.192, 4.012], [7.739, 8.417, 7.035], [7.46, 5.622, 7.974], [0.513, 10.962, 3.139], [10.311, 0.047, 10.109]], "H": [[0.186, 8.445, 6.866], [10.407, 0.209, 2.745], [0.69, 1.291, 5.428], [3.108, 1.955, 5.146], [6.251, 10.179, 4.06], [9.538, 5.47, 4.596], [9.901, 7.829, 5.824], [8.801, 10.829, 4.34], [5.961, 8.677, 1.827], [10.857, 4.033, 5.309], [10.103, 10.259, 10.939], [3.55, 8.566, 6.223], [10.233, 0.606, 6.257], [1.451, 7.493, 0.169], [1.208, 0.991, 0.956], [1.283, 2.372, 3.123], [5.485, 4.177, 7.035], [10.738, 1.927, 0.777], [2.041, 1.145, 7.529], [7.506, 4.091, 4.19], [1.115, 9.31, 0.589], [5.418, 9.211, 6.742], [3.289, 10.986, 0.093], [5.429, 0.006, 1.455], [1.542, 7.179, 2.139], [3.645, 1.996, 1.921], [10.165, 5.45, 7.385], [5.225, 1.352, 3.857], [10.666, 9.766, 5.2], [8.56, 1.985, 5.123], [2.066, 10.28, 6.607], [7.781, 8.981, 4.618], [1.843, 0.162, 10.282], [0.15, 3.423, 7.145], [3.682, 8.578, 0.319]], "Si": [[3.808, 8.722, 9.611], [7.242, 4.81, 9.862], [7.805, 2.017, 2.038], [3.325, 6.364, 7.18], [3.192, 3.988, 7.664], [2.158, 5.025, 0.589], [7.931, 10.371, 7.645], [6.15, 6.056, 0.534], [4.132, 2.243, 9.105], [0.488, 4.499, 2.265], [4.633, 4.466, 3.893], [9.78, 3.265, 1.382], [9.511, 4.508, 10.41], [7.716, 2.599, 7.293], [1.839, 6.632, 5.317], [10.283, 8.178, 2.36], [7.431, 1.434, 10.802], [2.041, 7.362, 9.008], [7.711, 6.657, 2.337], [9.957, 6.11, 1.608], [2.346, 3.459, 9.902], [6.332, 2.779, 9.244], [4.382, 10.907, 8.892], [0.929, 4.61, 4.545], [8.22, 8.963, 1.787], [6.603, 10.61, 9.657], [7.932, 8.886, 10.533], [5.098, 10.982, 6.668], [4.131, 5.663, 1.797], [0.312, 8.807, 8.292], [5.941, 7.717, 9.829], [6.418, 2.805, 3.94], [2.892, 3.686, 5.328], [9.609, 7.653, 9.441], [8.442, 10.969, 2.919]]}}, "run_times": ["melt and quenches on learned NEPs in LAMMPS, and an anneal on PET-MAD-S 1.6, 6 runs (125 atoms): 3,812 to 6,957 s each on 4 vCPUs (AMD EPYC, Intel Xeon).", "r²SCAN+rVV10 relaxation in VASP, 6 runs (125 atoms): 470 to 969 s each on 16 vCPUs (AMD EPYC, Intel Xeon).", "r²SCAN response to a field in VASP, 4 runs (125 atoms): 702 to 1,292 s each on 16 vCPUs (AMD EPYC, Intel Xeon).", "r²SCAN+rVV10 force constants in VASP, with no result: 643 s on 16 vCPUs (AMD EPYC).", "r²SCAN+rVV10 elastic constants in VASP, 6 runs (125 atoms): 704 to 1,371 s each on 16 vCPUs (AMD EPYC, Intel Xeon).", "HSE06 levels in VASP, 4 runs (125 atoms): 54 to 74 s each on 16 vCPUs (AMD EPYC, Intel Xeon).", "r²SCAN optical spectrum in VASP, 4 runs (125 atoms): 214 to 409 s each on 16 vCPUs (AMD EPYC, Intel Xeon).", "r²SCAN+rVV10 force constants in VASP, 3 runs (125 atoms): 430 to 788 s each on 16 vCPUs (AMD EPYC, Intel Xeon)."]}